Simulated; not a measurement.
{"formula": "YbGa2Al2", "space_group": "I4/mmm", "property": "surface energy and work function", "of": {"face": "(1 0 1)", "termination": "half a plane of Yb, with Al at 0.98 Å beneath it as cut"}, "method": {"name": "r²SCAN on a slab", "program": "dft", "known_error": "In our r²SCAN tests, work functions were 0.2 eV too low on average and up to 0.7 (37 faces of 16 crystals), and five elements' mean surface energies within 21% of measurement; compounds' are untested."}, "notes": ["The surface stress is rough: in our test on one face of a metal, it went from 0.8 to 1.9 N/m with the mesh and the thickness.", "The cut leaves half of one plane on each side, and a face that ends in a whole plane can have very different values.", "The cut breaks 16.4 Yb–Al (3.43 Å), 16.4 Yb–Ga (3.20 Å), 8.2 Al–Al (2.96 Å) and 8.2 Ga–Al (2.58 Å) bonds per nm², for the two new faces together.", "The slab is bare and stoichiometric. A learned potential (PET-OMat) chose its cut and starting positions, from which r²SCAN relaxed it. A reconstruction may have been missed, and no other thickness was tried.", "The values leave out spin–orbit coupling.", "The remaining notes are on the crystal's structure and ground state.", "r²SCAN binds trivalent Yb too weakly, by about 0.6 eV for each Yb atom beyond its usual error, and divalent YbCl₂ by 0.4, in our tests against measurement. It also puts Yb's filled 4f levels too high, which narrows the gap of a compound of divalent Yb or closes it."], "structure": {"cell": {"a": 4.179, "c": 10.897}, "sites": [["Yb", "2a", 0, 0, 0], ["Ga", "4e", 0, 0, 0.3884], ["Al", "4d", 0, 0.5, 0.25]], "relaxed_in": "r²SCAN", "starting_structure": "a calculated one from the Materials Project", "slab": {"atoms": 40, "thickness_A": 15.6, "surface_cell": {"a": 4.18, "b": 11.67, "gamma": 90.0}}}, "values": {"surface_energy_J_per_m2": 0.98, "work_function_eV": 3.31, "tensile_surface_stress_averaged_over_directions_N_per_m": 0.5, "outer_atoms_move_out_from_slab_middle_A": {"Yb": -0.38}}, "ground_state": {"method": "r²SCAN", "program": "dft", "energy_above_hull_meV_per_atom": 0, "magnetic_order": "none"}, "notes_on_the_results": {"notes": ["Another cut of this face gives 1.02 J/m², as the mean of its two sides.", "The remaining notes are on the crystal's structure and ground state.", "Spin–orbit coupling takes the ground state's density of states at the Fermi level from 0.32 to 0.42 per eV per atom."]}, "run_times": {"this_property": ["The learned potential PET-OMat, first guess at the structure, which DFT may not use (5 atoms): 8 s on 4 vCPUs (Intel Xeon).", "The learned potential PET-OMat, screening and relaxations of candidate slabs, 3 runs (at most 112 atoms): from 38 s (1 face) to 3.2 min (12 faces) on 16 vCPUs, summing to 4.6 min.", "r²SCAN relaxation in a fixed cell, 5 runs (cell with vacuum): from 37 s (40 atoms, 36 k-points, 6 steps) to 54 s (20 atoms, 81 k-points, 6 steps) on 16 vCPUs (AMD EPYC), summing to 3.6 min.", "r²SCAN single point, 7 runs: from 16 s (10 atoms, 1,105 k-points) to 71 s (30 atoms, 91 k-points, cell with vacuum) on 16 vCPUs (AMD EPYC), summing to 4.6 min.", "r²SCAN single point, 2 runs (5 atoms): 43 s (2,873 k-points) and 60 s (2,184 k-points) on 4 vCPUs (AMD EPYC).", "Together these used 3.6 vCPU-hours.", "These runs were for 5 cuts of its faces together."]}}